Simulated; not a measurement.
{"formula": "C5H11NNiO7S", "space_group": "P2_1", "property": "band gap and magnetic moments under pressure", "method": {"name": "r²SCAN+rVV10, from cells of slightly less and more volume with the shape and atoms relaxed, at 0 K", "program": "dft", "known_error": "In our tests of r²SCAN on nine mostly stiff crystals without moments, the gap's dE/d ln V was on average 1.0 eV from the measured one and its dE/dP 7 meV per GPa, though a soft crystal's error per GPa can be many times that, and those tests say nothing of a magnet's slopes."}, "notes": ["Its molecules, chains or layers are only weakly bound to one another, so the modulus, and any slope per GPa, is rough.", "The remaining notes are on the crystal's structure and ground state.", "Without a U, the gap in r²SCAN+rVV10 of a compound with moments on an open d shell can be several times too narrow.", "r²SCAN+rVV10 can choose the wrong magnetic order, or give one to a crystal that really has none."], "caution": "The crystal's structure or ground state is in some doubt; see the notes after the results.", "values": {"gap_slope_with_pressure_meV_per_GPa": 40.5, "gap_slope_with_log_volume_eV": -1.04, "least_direct_gap_slope_with_log_volume_eV": -1.19, "log_moment_slope_with_log_volume": -0.02, "hydrostatic_bulk_modulus_GPa": 25.8}, "structure": {"cell": {"a": 5.265, "b": 9.457, "c": 9.558, "beta": 103.23}, "sites": [["N", "2a", 0.1751, -0.0003, 0.2342], ["H", "2a", 0.0313, 0.9744, 0.0122], ["H", "2a", 0.1165, 0.6277, 0.3959], ["H", "2a", 0.2299, 0.3549, 0.229], ["H", "2a", 0.2714, 0.6632, 0.2765], ["H", "2a", 0.3207, 0.1592, 0.753], ["H", "2a", 0.3296, 0.95, 0.207], ["H", "2a", 0.3812, 0.9572, 0.617], ["H", "2a", 0.3848, 0.2403, 0.1259], ["H", "2a", 0.4729, 0.1249, 0.3576], ["H", "2a", 0.4815, 0.0447, 0.852], ["H", "2a", 0.4612, 0.3626, 0.4723], ["Ni", "2a", 0.0307, 0.8822, 0.3794], ["C", "2a", 0.0329, 0.5199, 0.8967], ["C", "2a", 0.1152, 0.173, 0.417], ["C", "2a", 0.2326, 0.2484, 0.1861], ["C", "2a", 0.2667, 0.1358, 0.3031], ["C", "2a", 0.2938, 0.4558, 0.8866], ["O", "2a", 0.0389, 0.5819, 0.5526], ["O", "2a", 0.1592, 0.2921, 0.4771], ["O", "2a", 0.1113, 0.6853, 0.3096], ["O", "2a", 0.3043, 0.3877, 0.7733], ["O", "2a", 0.3638, 0.8862, 0.5401], ["O", "2a", 0.4491, 0.0855, 0.7535], ["O", "2a", 0.4865, 0.4764, 0.9875], ["S", "2a", 0.0874, 0.7105, 0.9255]], "relaxed_in": "r²SCAN+rVV10", "starting_structure": "a measured one from the Crystallography Open Database"}, "ground_state": {"method": "r²SCAN+rVV10", "program": "dft", "energy_above_hull_meV_per_atom": 122, "band_gap_eV": 3.37, "magnetic_order": "antiferromagnetic"}, "notes_on_the_results": {"notes": ["With 2% less and more volume (steps of 0.02 in ln V), and the shape and atoms relaxed, in the same magnetic order, the pressure changes by +0.54 and −0.50 GPa, which is a bulk modulus of 25.8 GPa. Each 1% of volume changes a by 0.09%, b by 0.41% and c by 0.41%, and the angles too.", "The r²SCAN+rVV10 gap changes by +19 meV when squeezed and by −23 meV when stretched, so dE/d ln V is −1.04 eV and dE/dP is 40.5 meV per GPa.", "The least direct gap changes by +22 meV when squeezed and by −26 meV when stretched, so its dE/d ln V is −1.19 eV and its dE/dP is 46.0 meV per GPa.", "The integral of the spin density's size, which is 0.08 μB per atom, changes by +0.03% when squeezed and by −0.03% when stretched, so d ln m/d ln V is −0.02.", "The remaining notes are on the crystal's structure and ground state.", "Learned potentials relaxed some other structures of this formula and put them higher, and DFT didn't calculate them, so one may still be lower."]}, "run_times": {"this_property": ["r²SCAN+rVV10 relaxation in a fixed cell, 9 runs (52 atoms, 84 k-points, spin-polarised): from 2.6 min (4 steps) to 5.3 min (9 steps) on 16 vCPUs (AMD EPYC), summing to 33 min.", "r²SCAN+rVV10 single point with band energies, 3 runs (52 atoms, 84 k-points, bands at 102 k-points, spin-polarised): 1.9 to 2.5 min each on 16 vCPUs (AMD EPYC), summing to 6.7 min.", "Together these used 11 vCPU-hours."]}}